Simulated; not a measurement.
{"formula": "La2Cu3Sn6", "space_group": "Cmcm", "property": "Bader charges", "method": {"name": "r²SCAN, with Bader's analysis of the density", "program": "our DFT code", "known_error": "In our tests on over 100 crystals, our DFT code's and VASP's mean charges of an element differed by 0.01 e in the median, and by about 0.3 e at most, in perchlorates, where our DFT code's match a calculation with all the electrons."}, "notes": ["Sites are numbered by element in the order of the structure's list, and are given only where an element's atoms differ by 0.05 e or more.", "A Bader charge is not an oxidation state: in a salt it's usually smaller, and in an alloy it also counts how the atoms share the space.", "Our own script averages the atoms' charges, and gives any maximum of the density on a bond between two like atoms of a non-metal or metalloid to those atoms.", "Electrons between the atoms, as in an electride, count as an atom's unless the density has a maximum there.", "The values leave out spin–orbit coupling.", "The remaining notes are on the crystal's structure and ground state.", "r²SCAN puts grey tin, the reference for Sn, about 0.1 eV per atom too far below white tin, the metal (against the real difference in Mehl et al., arXiv:2010.07168). So a metal's formation energy can be about 0.1 eV too high for each Sn atom, as our fit to measured intermetallics also finds, with a wide scatter. That changes its energy above the hull only where elemental Sn is a competing phase."], "caution": "The crystal's structure or ground state is in some doubt; see the notes after the results.", "values": {"mean_charges_e": {"La": 1.45, "Cu": -0.38, "Sn": -0.29}, "charges_of_unlike_sites_e": {"Sn1": -0.56, "Sn2": -0.47, "Sn3": -0.18}, "mean_basin_volumes_Å3": {"La": 23.1, "Cu": 16.6, "Sn": 27.7}}, "structure": {"cell": {"a": 6.378, "b": 25.761, "c": 6.384}, "sites": [["La", "4c", 0, 0.0933, 0.25], ["La", "4c", 0, 0.4065, 0.25], ["Cu", "4c", 0, 0.8511, 0.25], ["Cu", "8e", 0.2675, 0, 0], ["Sn", "4c", 0, 0.5572, 0.25], ["Sn", "4c", 0, 0.952, 0.25], ["Sn", "16h", 0.2342, 0.3054, 0.5163]], "relaxed_in": "r²SCAN", "starting_structure": "a guess, made by putting other elements into another crystal's structure, and relaxing or resizing it with learned potentials"}, "ground_state": {"method": "r²SCAN", "program": "our DFT code", "energy_above_hull_meV_per_atom": 1, "magnetic_order": "none"}, "notes_on_the_results": {"notes": ["The remaining notes are on the crystal's structure and ground state.", "Learned potentials relaxed some other structures of this formula and put them higher, and DFT didn't calculate them, so one may still be lower."]}, "run_times": {"this_property": ["Our DFT code, r²SCAN single point with Bader charges (22 atoms, 160 k-points): 41 s on 16 vCPUs (Intel Xeon)."]}}